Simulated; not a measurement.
{"material": "amorphous SiO₂/largely crystalline HfO₂ with an oxide layer of 50% Ac and 50% Zr", "family": "dipole layers between amorphous silica and largely crystalline hafnia", "design": {"dopant": "Zr", "codopant": "Ac", "share": 50}, "added_cations_1e14_per_cm2": {"Ac": 3.63, "Zr": 3.63}, "method": "Learned potentials made this structure. NEP89 quenched the two films, and PET-MAD relaxed them, and then, with every mass set to 25 u, melted the middle of the stack at 5000 K, held it at 3200 K for 4.5 ps, cooled it to 1400 K in 9 ps and then to 100 K, and relaxed it. r²SCAN at 500 eV (PAW, Γ point, dipole correction) then relaxed it for up to 12 steps, towards 0.12 eV/Å. Atoms tagged 0 stayed where the potentials put them, and those tagged 2 moved as one body. The undoped stacks' and crystalline oxides' values were calculated beforehand in the DFT code, with the same PAW files. A threshold shift is the vacuum step of a blank, which is the same stack with a layer of HfO₂, less this stack's.", "check_against_measurements": "This method missed its check: for six elements, differences between mean shifts were 0.32 V off, where 0.25 was allowed and predicting no change gives 0.44. That supports a large change's direction, and not its size. The other quantities are unchecked. No measured shift was compared for Ac. No measured shift was compared for Zr.", "limits": "There is no silicon channel, gate metal or fixed charge, and the layer was put at the interface by hand. The potentials have no explicit long-range electrostatics. PET-MAD's energies favour large dipoles more than r²SCAN's do, so it probably exaggerates differences between layers. The slab's free faces can set its gap. The melt's height is fixed by an assumed volume for each oxide, which the added thickness mostly repeats.", "note": "This is one small glass. Its step scatters from glass to glass by 0.6 to 1.2 V, depending on the layer, so only the mean of many is a prediction. A state's shares are as the DFT code divides it among the atoms, and another division would give other shares.", "zero_of_the_shifts": "The blank only adds HfO₂ to HfO₂, which should shift nothing, yet its vacuum step lies 0.26 ± 0.05 V from that of the stack with no layer, for an unknown cause. So the zero of these shifts is unsure by about that much, and those from the blank were mostly more negative than the measured ones.", "threshold_shift_of_all_cells_V": {"mean": -0.488, "standard_error": 0.071, "cells": 126, "mean_from_the_stack_with_no_layer": -0.225}, "r2SCAN": {"vacuum_step_hafnia_less_silica_eV": 0.536, "slab_gap_eV": 3.565, "highest_filled_state_shares": {"O": 0.95, "Si": 0.0, "Hf": 0.05, "Ac": 0.0, "Zr": 0.0}, "lowest_empty_state_shares": {"O": 0.67, "Si": 0.18, "Hf": 0.01, "Ac": 0.09, "Zr": 0.06}, "threshold_shift_V": -1.552, "largest_force_left_eV_per_angstrom": 0.091, "dopants": {"Ac": {"effective_coordination_number": 5.64, "oxygen_bond_angstrom": 2.54, "share_of_its_oxygens_on_Si": 0.43, "share_of_its_oxygens_on_Hf": 0.57}, "Zr": {"effective_coordination_number": 5.11, "oxygen_bond_angstrom": 2.088, "share_of_its_oxygens_on_Si": 0.37, "share_of_its_oxygens_on_Hf": 0.58}}, "Si_O_Si_bridges": 41, "oxygens_on_one_Si": 14, "O_O_bonds": 0}, "structure_from_the_learned_potentials": {"cell_angstrom": [10.5, 10.5, 29.0], "elements": "O Si O O O Si Si Si Si O O Si O O O O Si O O O O O O Si O Si O O O O O Si O O O O Si O O Si O O Si O Si Si O O O Si Si Si Si O Si Si O Si O O O Si Si O O O O O O O O O O Hf O O O Hf Hf Hf O O O Hf O O O O Hf Hf Hf Hf O Hf Hf O O O O O Hf Hf O O O Hf Hf Hf O O O O O O O Hf O O O O O O O Hf O O Hf Hf Hf O O Hf O O O O Hf O O O O O O Hf O O Ac Ac O O O Zr Zr O Ac O O Ac O O O O O O Zr Zr", "tags": "1001110111111100000110001101011101111010101110000101000111010000011100012222111221212111111121221122212122212222111211122112121221112211221122121111111111111111111111", "positions_angstrom": [[5.918, 10.017, 11.69], [4.524, 10.298, 5.687], [1.972, 4.996, 6.233], [3.416, 0.157, 9.604], [7.102, 4.19, 18.195], [2.059, 5.399, 12.328], [3.104, 3.962, 6.803], [2.537, 8.156, 13.547], [6.054, 8.661, 10.81], [1.142, 8.725, 9.84], [1.319, 7.942, 14.59], [1.03, 9.55, 11.247], [0.636, 2.744, 14.24], [4.549, 4.737, 10.621], [4.598, 0.019, 7.325], [3.506, 0.895, 5.024], [0.924, 6.164, 6.698], [7.426, 4.479, 6.08], [9.435, 8.549, 8.397], [0.49, 5.193, 12.861], [7.673, 8.457, 10.731], [1.912, 10.171, 6.628], [0.801, 6.593, 8.267], [9.848, 1.529, 6.031], [2.807, 6.75, 12.728], [9.003, 8.005, 11.531], [3.828, 8.836, 5.463], [9.402, 1.578, 12.592], [4.62, 3.964, 6.136], [2.585, 4.252, 13.417], [3.763, 8.901, 14.305], [0.06, 7.685, 9.214], [3.237, 8.404, 7.981], [2.654, 2.712, 9.945], [9.332, 8.95, 15.365], [6.916, 8.204, 15.229], [2.87, 1.242, 10.653], [7.57, 10.186, 7.28], [7.031, 5.478, 10.364], [2.565, 8.672, 6.507], [9.999, 9.297, 11.754], [9.697, 3.078, 6.438], [1.06, 4.283, 14.124], [5.414, 7.265, 11.366], [5.717, 5.663, 11.329], [2.15, 1.126, 5.906], [9.974, 0.565, 7.344], [9.91, 5.659, 6.314], [6.497, 2.114, 6.667], [3.204, 4.272, 9.861], [7.138, 0.727, 6.096], [10.342, 1.323, 13.973], [8.919, 4.444, 6.786], [8.658, 4.427, 8.404], [4.135, 9.626, 8.61], [7.304, 4.224, 9.381], [5.399, 8.946, 9.356], [8.186, 8.475, 14.308], [6.092, 4.233, 8.282], [1.284, 0.664, 10.878], [2.488, 2.455, 6.802], [8.942, 10.105, 8.162], [6.124, 3.7, 6.739], [1.508, 7.546, 6.024], [8.492, 1.073, 5.252], [7.658, 2.919, 10.271], [8.857, 0.404, 9.591], [9.816, 7.004, 10.521], [3.309, 4.565, 8.268], [6.03, 0.002, 5.151], [0.724, 1.404, 5.174], [2.051, 5.063, 10.729], [3.443, 2.688, 22.158], [5.193, 3.804, 22.44], [10.446, 5.214, 21.958], [5.186, 5.175, 23.909], [5.158, 9.464, 20.321], [8.41, 2.473, 18.882], [6.986, 10.222, 19.835], [6.946, 1.221, 23.549], [6.944, 10.464, 21.967], [4.759, 5.587, 18.724], [1.692, 10.425, 23.921], [8.301, 4.794, 16.589], [6.941, 7.938, 22.15], [5.824, 0.29, 15.763], [0.47, 6.565, 18.543], [1.696, 9.637, 20.152], [6.424, 3.857, 14.273], [1.682, 6.392, 16.884], [10.316, 5.106, 19.748], [4.654, 4.813, 16.883], [3.432, 5.215, 21.958], [6.667, 5.469, 19.691], [8.697, 3.803, 22.443], [8.69, 5.178, 23.91], [6.35, 5.26, 15.865], [6.392, 1.529, 19.179], [8.699, 10.425, 23.919], [5.194, 10.426, 23.922], [5.191, 9.056, 22.45], [3.423, 0.077, 19.824], [3.44, 10.464, 21.966], [2.14, 8.34, 17.025], [10.446, 2.688, 22.16], [3.437, 6.466, 23.543], [1.694, 3.805, 22.446], [3.481, 3.95, 19.621], [10.445, 10.466, 21.962], [10.44, 7.94, 22.153], [5.197, 2.368, 23.969], [1.686, 7.618, 23.973], [8.703, 3.832, 20.34], [5.323, 3.924, 20.412], [6.741, 7.199, 18.502], [3.445, 1.219, 23.549], [0.957, 0.181, 13.889], [10.185, 9.385, 17.881], [8.303, 3.909, 14.818], [1.696, 2.368, 23.976], [5.191, 7.616, 23.971], [8.728, 9.013, 20.196], [3.63, 1.42, 11.999], [6.938, 6.468, 23.539], [3.627, 6.306, 16.104], [6.936, 5.214, 21.954], [5.506, 1.607, 17.353], [8.692, 9.056, 22.446], [10.446, 1.217, 23.55], [7.447, 9.659, 17.838], [5.955, 5.071, 12.793], [10.3, 10.349, 19.692], [6.948, 2.689, 22.156], [8.687, 7.618, 23.97], [8.646, 6.293, 19.775], [9.005, 6.574, 16.695], [1.689, 9.056, 22.446], [3.439, 7.939, 22.159], [10.323, 1.543, 18.609], [9.738, 3.995, 17.937], [1.69, 5.176, 23.92], [8.695, 2.369, 23.976], [1.557, 4.142, 20.305], [10.439, 6.47, 23.543], [4.369, 0.047, 17.995], [5.002, 3.025, 15.535], [4.983, 8.382, 16.664], [3.748, 0.846, 14.218], [9.602, 1.083, 15.407], [2.842, 1.92, 19.576], [6.389, 2.021, 13.291], [0.865, 9.516, 15.952], [7.381, 0.783, 12.276], [8.599, 0.972, 20.191], [1.359, 2.593, 17.23], [2.107, 0.6, 16.193], [0.933, 4.92, 15.587], [9.95, 2.34, 10.221], [4.197, 3.043, 17.861], [8.576, 7.528, 13.033], [7.831, 10.037, 13.739], [2.206, 9.107, 12.228], [2.465, 4.775, 17.867], [7.601, 1.868, 16.975], [7.89, 0.072, 16.028], [8.734, 7.745, 18.31]]}, "structure_after_r2SCAN": {"cell_angstrom": [10.5, 10.5, 29.0], "elements": "O Si O O O Si Si Si Si O O Si O O O O Si O O O O O O Si O Si O O O O O Si O O O O Si O O Si O O Si O Si Si O O O Si Si Si Si O Si Si O Si O O O Si Si O O O O O O O O O O Hf O O O Hf Hf Hf O O O Hf O O O O Hf Hf Hf Hf O Hf Hf O O O O O Hf Hf O O O Hf Hf Hf O O O O O O O Hf O O O O O O O Hf O O Hf Hf Hf O O Hf O O O O Hf O O O O O O Hf O O Ac Ac O O O Zr Zr O Ac O O Ac O O O O O O Zr Zr", "tags": "1001110111111100000110001101011101111010101110000101000111010000011100012222111221212111111121221122212122212222111211122112121221112211221122121111111111111111111111", "positions_angstrom": [[5.771, 9.965, 11.573], [4.524, 10.298, 5.687], [1.972, 4.996, 6.233], [3.406, 0.138, 9.593], [6.86, 4.119, 17.961], [1.879, 5.345, 12.204], [3.104, 3.962, 6.803], [2.392, 8.04, 13.498], [5.985, 8.604, 10.742], [1.127, 8.695, 9.858], [1.147, 7.79, 14.506], [0.959, 9.535, 11.264], [0.534, 2.63, 14.033], [4.479, 4.669, 10.593], [4.598, 0.019, 7.325], [3.506, 0.895, 5.024], [0.924, 6.164, 6.698], [7.426, 4.479, 6.08], [9.435, 8.549, 8.397], [0.288, 5.081, 12.645], [7.603, 8.408, 10.676], [1.912, 10.171, 6.628], [0.801, 6.593, 8.267], [9.848, 1.529, 6.031], [2.612, 6.706, 12.562], [8.931, 7.934, 11.463], [3.828, 8.836, 5.463], [9.296, 1.524, 12.422], [4.62, 3.964, 6.136], [2.396, 4.23, 13.307], [3.617, 8.741, 14.265], [0.048, 7.674, 9.218], [3.237, 8.404, 7.981], [2.558, 2.668, 9.823], [9.185, 8.934, 15.201], [6.767, 8.21, 15.03], [2.8, 1.231, 10.596], [7.57, 10.186, 7.28], [6.978, 5.462, 10.344], [2.565, 8.672, 6.507], [9.923, 9.221, 11.682], [9.697, 3.078, 6.438], [0.838, 4.196, 13.939], [5.303, 7.224, 11.265], [5.633, 5.633, 11.27], [2.15, 1.126, 5.906], [9.974, 0.565, 7.344], [9.91, 5.659, 6.314], [6.497, 2.114, 6.667], [3.144, 4.218, 9.834], [7.138, 0.727, 6.096], [10.166, 1.233, 13.823], [8.919, 4.444, 6.786], [8.658, 4.427, 8.404], [4.135, 9.626, 8.61], [7.294, 4.211, 9.378], [5.413, 8.902, 9.256], [8.065, 8.425, 14.148], [6.092, 4.233, 8.282], [1.232, 0.634, 10.831], [2.488, 2.455, 6.802], [8.942, 10.105, 8.162], [6.124, 3.7, 6.739], [1.508, 7.546, 6.024], [8.492, 1.073, 5.252], [7.62, 2.889, 10.228], [8.816, 0.396, 9.578], [9.763, 6.94, 10.458], [3.309, 4.565, 8.268], [6.03, 0.002, 5.151], [0.724, 1.404, 5.174], [1.941, 4.995, 10.614], [3.155, 2.642, 21.888], [4.906, 3.759, 22.169], [10.159, 5.169, 21.687], [4.899, 5.13, 23.638], [4.886, 9.4, 20.058], [8.14, 2.422, 18.637], [6.714, 10.176, 19.578], [6.658, 1.176, 23.278], [6.656, 10.419, 21.697], [4.536, 5.547, 18.406], [1.404, 10.38, 23.65], [8.057, 4.805, 16.38], [6.653, 7.893, 21.88], [5.62, 0.219, 15.533], [0.186, 6.516, 18.29], [1.413, 9.583, 19.904], [6.265, 3.746, 14.111], [1.445, 6.361, 16.626], [10.045, 5.061, 19.497], [4.361, 4.722, 16.602], [3.144, 5.17, 21.687], [6.415, 5.404, 19.426], [8.409, 3.758, 22.172], [8.402, 5.133, 23.639], [6.104, 5.182, 15.662], [6.129, 1.48, 18.932], [8.411, 10.38, 23.649], [4.906, 10.381, 23.652], [4.903, 9.011, 22.179], [3.144, 0.002, 19.559], [3.152, 10.418, 21.695], [1.958, 8.277, 16.91], [10.158, 2.643, 21.89], [3.149, 6.421, 23.273], [1.406, 3.76, 22.176], [3.202, 3.897, 19.35], [10.157, 10.42, 21.691], [10.152, 7.894, 21.882], [4.909, 2.323, 23.698], [1.398, 7.573, 23.702], [8.419, 3.794, 20.081], [5.036, 3.896, 20.137], [6.542, 7.122, 18.215], [3.157, 1.174, 23.278], [0.736, 0.056, 13.722], [9.975, 9.331, 17.682], [8.142, 3.873, 14.642], [1.408, 2.323, 23.706], [4.904, 7.57, 23.7], [8.464, 8.977, 19.946], [3.565, 1.518, 11.912], [6.651, 6.423, 23.268], [3.35, 6.212, 15.809], [6.648, 5.169, 21.683], [5.25, 1.544, 17.118], [8.404, 9.011, 22.175], [10.158, 1.172, 23.279], [7.229, 9.6, 17.607], [5.851, 5.062, 12.726], [10.026, 10.332, 19.479], [6.66, 2.644, 21.885], [8.399, 7.573, 23.699], [8.391, 6.254, 19.546], [8.801, 6.565, 16.422], [1.402, 9.011, 22.176], [3.151, 7.894, 21.888], [10.04, 1.496, 18.368], [9.471, 3.963, 17.705], [1.402, 5.131, 23.649], [8.407, 2.324, 23.705], [1.273, 4.07, 20.024], [10.152, 6.425, 23.272], [4.146, -0.027, 17.747], [4.79, 2.913, 15.287], [4.827, 8.249, 16.54], [3.568, 0.7, 14.088], [9.382, 1.083, 15.228], [2.603, 1.848, 19.338], [6.338, 1.977, 13.063], [0.676, 9.448, 15.867], [7.29, 0.732, 12.039], [8.311, 0.933, 19.958], [1.044, 2.583, 16.975], [1.866, 0.54, 16.032], [0.647, 4.835, 15.382], [9.952, 2.376, 10.215], [3.922, 2.976, 17.604], [8.502, 7.414, 12.936], [7.748, 9.961, 13.494], [2.153, 9.102, 12.229], [2.214, 4.742, 17.614], [7.341, 1.805, 16.735], [7.66, 0.012, 15.805], [8.538, 7.69, 18.084]]}, "run_times": ["melt and quench of 2 cells with the learned potential PET-MAD, 64 runs (166 atoms): 3,029 to 5,940 s each on 4 vCPUs (AMD EPYC, Intel Xeon).", "r²SCAN relaxation, 128 runs (166 atoms): 300 to 3,095 s each on 16 vCPUs (AMD EPYC, Intel Xeon).", "HSE06 single point, 4 runs (166 atoms): 790 to 1,558 s each on 16 vCPUs (AMD EPYC, Intel Xeon)."]}